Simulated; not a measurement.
{"formula": "MgAl2O4", "space_group": "Pnma", "property": "surface energy and band edges", "of": {"face": "(1 0 0)", "termination": "O, with Al at 0.19 Å beneath it as cut"}, "method": {"name": "r²SCAN on a slab", "program": "dft", "known_error": "In our r²SCAN tests on ten faces, ionisation energies were 0.8 eV too low on average and up to 1.7 (MgO and ZnO), and seven faces' affinities 0.4 eV off on average and up to 1.2; the surface energy is untested."}, "notes": ["The band edges are the crystal's own, and leave out the face's states in the gap.", "The cut breaks 28.9 Al–O (1.85 to 1.94 Å) and 7.2 Mg–O (2.52 Å) bonds per nm², for the two new faces together.", "The slab is bare and stoichiometric. A learned potential (PET-OMat) chose its cut and starting positions, from which r²SCAN relaxed it, with its middle held. A reconstruction may have been missed.", "The remaining notes are on the crystal's structure and ground state.", "The measured crystal that matches it was made under high pressure, and may be only metastable at normal pressure.", "A real form can lie above another if it is made at high pressure or temperature. DFT can also misrank two forms, as r²SCAN puts rutile above anatase, and hcp Co above bcc.", "The gap in r²SCAN is typically 20 to 30% too narrow, by our tests."], "caution": "Some of these results are doubtful; see the notes after them.", "structure": {"cell": {"a": 8.661, "b": 2.784, "c": 9.932}, "sites": [["Mg", "4c", 0.2451, 0.25, 0.1524], ["Al", "4c", 0.0585, 0.25, 0.3834], ["Al", "4c", 0.0868, 0.25, 0.8967], ["O", "4c", 0.0883, 0.25, 0.5706], ["O", "4c", 0.2992, 0.25, 0.8315], ["O", "4c", 0.3799, 0.25, 0.5292], ["O", "4c", 0.4638, 0.25, 0.2838]], "relaxed_in": "r²SCAN", "starting_structure": "a measured one from the Crystallography Open Database", "slab": {"atoms": 168, "thickness_A": 26.0, "surface_cell": {"a": 5.57, "b": 9.93, "gamma": 90.0}}}, "values": {"surface_energy_J_per_m2": 1.5, "ionisation_energy_eV": 5.79, "electron_affinity_eV": -0.45, "gap_at_face_eV": 4.49, "empty_surface_states_below_conduction_bottom_eV": 1.74, "tensile_surface_stress_averaged_over_directions_N_per_m": 0.4, "outer_atoms_move_out_from_slab_middle_A": {"O": 0.1}}, "measured": ["Measured on MgAl2O4 (spinel, Fd-3m): mean surface energy 1.8 J/m² (surface enthalpy, derived indirectly, oxide melt solution calorimetry)."], "ground_state": {"method": "r²SCAN", "program": "dft", "energy_above_hull_meV_per_atom": 90, "magnetic_order": "none"}, "notes_on_the_results": {"notes": ["Relaxing forms new Al–O bonds of 1.80 Å in place of severed ones, and doubles the face's cell.", "It moves Mg atoms by up to 2.6 Å, so the values are of a face that has rearranged, and may no longer end as it was cut.", "The lowest of the face's empty states lies only 1.29 eV under the vacuum level, and so may reach well outside the face.", "The gap is wider than any in our tests, so the band edges may be off by more than in those.", "A calculation of the band edges in HSE06 failed.", "The remaining notes are on the crystal's structure and ground state.", "The crystal lies 90 meV per atom above another structure of this formula, a measured one (COD 9005807) in space group Fd-3m."]}, "run_times": {"this_property": ["The learned potential PET-OMat, first guess at the structure, which DFT may not use (28 atoms): 12 s on 4 vCPUs (Intel Xeon).", "The learned potential PET-OMat, screening and relaxations of candidate slabs, 4 runs: from 3.4 min (at most 128 atoms, 1 face) to 9.5 min (at most 128 atoms, 12 faces) on 16 vCPUs, summing to 23 min.", "r²SCAN relaxation in a fixed cell, 6 runs (cell with vacuum): from 23 s (84 atoms, 6 k-points, 5 steps) to 74 s (168 atoms, 6 k-points, 6 steps) on 16 vCPUs (AMD EPYC), summing to 4.8 min.", "r²SCAN single point, 10 runs: from 11 s (56 atoms, 36 k-points) to 82 s (168 atoms, 12 k-points, cell with vacuum) on 16 vCPUs (AMD EPYC), summing to 5.5 min.", "r²SCAN single point, 2 runs (28 atoms): 10 s (72 k-points) and 11 s (56 k-points) on 4 vCPUs (AMD EPYC).", "r²SCAN single point with band energies, 3 runs (cell with vacuum): from 94 s (140 atoms, 8 k-points, bands at 19 k-points) to 3.1 min (168 atoms, 12 k-points, bands at 22 k-points) on 16 vCPUs (AMD EPYC), summing to 6.7 min.", "r²SCAN single point with band energies, 2 runs (28 atoms, bands at 1 k-point): 8 s (24 k-points) and 9 s (32 k-points) on 4 vCPUs (AMD EPYC).", "HSE06 single point (28 atoms, 24 k-points): 16 s on 16 vCPUs (AMD EPYC).", "HSE06 single point, 2 runs (cell with vacuum): 6.0 min (56 atoms, 10 k-points) and 22 min (84 atoms, 5 k-points) on 16 vCPUs (AMD EPYC).", "HSE06 single point, unfinished (112 atoms, 6 k-points, cell with vacuum): 7.5 h on 16 vCPUs (AMD EPYC).", "Together these used 138 vCPU-hours.", "These runs were for 3 cuts of its faces together."]}}